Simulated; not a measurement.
{"formula": "La3NS3", "space_group": "Pnma", "property": "spin–orbit splittings at the band edges", "method": {"name": "r²SCAN with spin–orbit coupling", "program": "dft", "known_error": "In our tests on 11 semiconductors with no atom heavier than tellurium, r²SCAN's split-off energies were typically 5% under the measured ones (in Carrier and Wei, arXiv:cond-mat/0403409), while its gaps are usually too narrow, and its spin splittings have had only one test against measurement (Sakano et al., arXiv:1205.3005)."}, "notes": ["The bands, and so the gap, were made self-consistent with spin–orbit coupling, with no atom moved.", "The crystal has an inversion, which with time reversal keeps every level twofold, so no band's spins are split.", "Coordinates of k are in the reciprocal axes of the conventional cell.", "The remaining notes are on the crystal's structure and ground state.", "The gap in r²SCAN is typically 20 to 30% too narrow, by our tests."], "structure": {"cell": {"a": 12.317, "b": 4.165, "c": 13.268}, "sites": [["La", "4c", 0.0364, 0.25, 0.1522], ["La", "4c", 0.0913, 0.25, 0.626], ["La", "4c", 0.226, 0.25, 0.8693], ["N", "4c", 0.0525, 0.25, 0.7978], ["S", "4c", 0.0751, 0.25, 0.3925], ["S", "4c", 0.2681, 0.25, 0.203], ["S", "4c", 0.3579, 0.25, 0.5003]], "relaxed_in": "r²SCAN", "starting_structure": "a calculated one from the Materials Project"}, "values": {"r²SCAN_gap_without_the_coupling_eV": 1.66, "r²SCAN_gap_with_the_coupling_eV": 1.63, "valence_top_at": "near k = (0, 0.35, 0)", "conduction_bottom_at": "Γ", "valence_spin_splitting_meV": 0, "valence_spin_splitting_coefficient_α_eV_Å": 0, "conduction_spin_splitting_meV": 0, "conduction_spin_splitting_coefficient_α_eV_Å": 0}, "ground_state": {"method": "r²SCAN", "program": "dft", "energy_above_hull_meV_per_atom": 0, "magnetic_order": "none"}, "notes_on_the_results": {"notes": ["Without the coupling, neither edge is a threefold level that lies clear of the other bands, so no split-off energy is given."]}, "run_times": {"this_property": ["r²SCAN+SOC single point with band energies (28 atoms, 20 k-points, with a search for the band edges over many further k-points): 39 s on 16 vCPUs (AMD EPYC)."]}}